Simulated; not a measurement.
{"formula": "ScNi2Rh", "space_group": "P4/mmm", "property": "relaxed structure and formation energy", "method": {"name": "r²SCAN", "program": "dft", "known_error": "On magnetic metals in our tests, it missed measured formation enthalpies by 0.08 eV per atom and volumes by 2% on average. Its competing phases and elements may have used any of our builds. Put on one zero, their energies agreed within 0.13 meV per atom in nine of ten, but about one magnetic run in fifty ended in another state."}, "notes": ["A learned potential took the relaxation's first steps, and DFT finished it. No distortion of lower symmetry was looked for, except any that an order of spins or orbitals brings, so the crystal may be unstable against one.", "The hull is built from a list of measured and predicted phases of these elements, in the same method. Most of those were relaxed by a learned potential and then loosely by DFT, which in a few left the potential's cell as it was.", "In our tests the cohesive energies of 22 transition metals missed by 0.4 eV per atom on average, and a compound carries its elements' errors in proportion.", "The states at the Fermi level are averaged over about 0.1 eV.", "The formation energy is relative to hcp Sc (ferromagnetic in r²SCAN, unlike the real metal; the moments lower that metal by about 40 meV per Sc atom), ferromagnetic fcc Ni and fcc Rh.", "Our list of phases has no other structure of this formula, so none was compared.", "r²SCAN can give a metal moments that are too large, or that the real one lacks, and can choose the wrong order."], "values": {"formation_energy_eV_per_atom": -0.477, "energy_above_hull_meV_per_atom": 60, "cohesive_energy_eV_per_atom": 5.17, "band_gap_eV": 0.0, "states_at_fermi_level_per_eV_per_atom": 0.7, "unenhanced_sommerfeld_coefficient_mJ_per_K2_per_mol_of_atoms": 1.65, "density_g_per_cm3": 8.27, "volume_Å3_per_atom": 13.32, "magnetic_order": "ferromagnetic", "kind_of_order_is_decided_in_this_method": true, "net_moment_μB_per_formula_unit": 1.14, "dimensions_of_bonding": 3, "is_polar": false, "nearest_neighbours_Å": {"Ni–Ni": 2.63, "Sc–Rh": 2.63}, "neighbours": {"Sc": "4 Rh at 2.63 Å and 8 Ni at 2.68 Å [cuboctahedron]", "Ni": "4 Ni at 2.63 Å, 4 Sc at 2.68 Å and 4 Rh at 2.68 Å [cuboctahedron]", "Rh": "4 Sc at 2.63 Å and 8 Ni at 2.68 Å [cuboctahedron]"}, "shortest_distances_of_other_pairs_Å": {"Sc–Sc": 3.72, "Rh–Rh": 3.72}, "lowest_mixture_of_other_formulas": [{"formula": "ScRh", "space_group": "Pm-3m", "share_of_atoms": 0.5, "formation_energy_eV_per_atom": -1.075, "structure_is_from": "the Materials Project"}, {"formula": "Ni", "share_of_atoms": 0.5}], "energy_above_that_mixture_meV_per_atom": 60}, "structure": {"cell": {"a": 3.722, "c": 3.844}, "sites": [["Sc", "1a", 0, 0, 0], ["Ni", "2e", 0, 0.5, 0.5], ["Rh", "1c", 0.5, 0.5, 0]], "relaxed_in": "r²SCAN", "before_relaxation": {"source": "a calculated one from the Alexandria database", "space_group": "P4/mmm", "cell": {"a": 3.78, "c": 3.839}, "sites": [["Sc", "1a", 0, 0, 0], ["Ni", "2e", 0, 0.5, 0.5], ["Rh", "1c", 0.5, 0.5, 0]]}}, "run_times": {"relaxation_and_ground_state": ["The learned potential PET-OMat, first guess at the structure, which DFT may not use (4 atoms): 8 s on 4 vCPUs (AMD EPYC).", "r²SCAN single point, 11 runs: from 5 s (4 atoms, 180 k-points, spin-polarised) to 38 s (8 atoms, 320 k-points, spin-polarised, light settings) on 4 vCPUs (AMD EPYC), summing to 2.6 min.", "r²SCAN single point (16 atoms, 256 k-points, spin-polarised, light settings): 29 s on 16 vCPUs (AMD EPYC).", "r²SCAN relaxation (4 atoms, 686 k-points, spin-polarised, 5 steps): 17 s on 4 vCPUs (AMD EPYC).", "r²SCAN relaxation, 5 runs (spin-polarised): from 16 s (8 atoms, 7×7×7 k-mesh, 5 steps) to 32 s (4 atoms, 3,888 k-points, 5 steps) on 16 vCPUs, summing to 1.9 min.", "r²SCAN single point, 4 runs (8 atoms, spin-polarised, light settings): from 26 s (300 k-points) to 44 s (294 k-points) on 4 vCPUs (AMD EPYC), summing to 2.3 min.", "r²SCAN single point with band energies (4 atoms, 3,888 k-points, bands at 354 k-points, spin-polarised): 12 s on 16 vCPUs (AMD EPYC).", "Together these used 62 vCPU-minutes."]}}